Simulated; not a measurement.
{"formula": "PbWO4", "space_group": "I4_1/a", "property": "the electronic and static permittivities, Born charges and optical vibrations at Γ", "method": {"name": "the dielectric response, starting from the crystal as relaxed in PBE+D3", "program": "our DFT code", "run_in": "PBE+D3", "as_run": ["Our DFT code calculated the response to a field and the vibrations at Γ by perturbation theory in PBE+D3, for the relaxed crystal."], "by_quantity": ["birefringence: PBE+D3, of the electrons alone, at long wavelengths; in size", "refractive index: PBE+D3, of the electrons alone, at long wavelengths"], "in_general": "Perturbation theory gives the electronic permittivity and, except in most magnets, the Born charges. Where it can't take the ground state's functional, another stands in. Harmonic vibrations give the ions' part. Against measurements, r²SCAN's electronic permittivity was typically 5% off (HSE06's 2%), at worst 31% high or 66% low, and the top frequency 3%. Across 120 crystals, r²SCAN's static permittivity was typically 4% off below 20, and 21% above. Our DFT code gives the electrons' response and force constants. A repeat uses VASP. Our own scripts take slopes where runs give only forces or Berry phases, impose symmetry and sum rules, find the modes, and apply Gonze and Lee's formulas."}, "notes": ["Our DFT code calculated the response to a field and the vibrations at Γ by perturbation theory in PBE+D3, for the relaxed crystal."], "caution": "Some of these results are doubtful; see the notes after them.", "values": {"electronic_permittivity": 4.84, "static_permittivity": 23.2, "refractive_index": 2.2, "birefringence": 0.067, "lowest_optical_vibration_at_Γ_in_cm⁻¹": 60, "highest_vibration_at_Γ_without_the_longitudinal_shift_in_cm⁻¹": 892, "highest_vibration_at_Γ_with_the_longitudinal_shift_in_cm⁻¹": 892}, "structure": {"origin_choice": 2, "cell": {"a": 5.495, "c": 12.123}, "sites": [["Pb", "4a", 0, 0.25, 0.125], ["W", "4b", 0, 0.25, 0.625], ["O", "16f", 0.141, 0.0169, 0.7071]], "relaxed_in": "PBE+D3", "starting_structure": "a measured one from the Crystallography Open Database"}, "notes_on_the_results": {"notes": ["Electronic permittivity ε∞, with the ions held: 4.94 in the plane of a and b and 4.64 along c, with a mean of 4.84. Well below the gap and above the vibrations, the mean gives a refractive index of 2.200, and the birefringence is 0.067, with the lower index for a field along c.", "Born charges in e, as means over directions: Pb +3.85, W +4.69, O −2.14 (principal values −3.97, −1.54 and −0.89).", "Static permittivity, with the ions free and the cell held: 22.0 in the plane of a and b and 25.6 along c, with a mean of 23.2. Of the 18.3 that the ions add to the mean, 9.24 comes from the vibration at 79 cm⁻¹ (kinetic energy 48% Pb, 33% W and 19% O) and 5.92 from that at 62 cm⁻¹ (54% Pb, 36% W and 10% O). The polar vibrations' mean frequency, weighted by what each adds and taken over inverse squares, is 77 cm⁻¹.", "Optical vibrations at Γ, without the longitudinal shift, run from 60 to 892 cm⁻¹, and number 33. The lowest one's kinetic energy is 79% W and 15% O, and the highest one's 100% O. With the field that a long polar wave brings, the polar vibrations reach 860 cm⁻¹ at most, so the highest frequency is still the 892 of one that isn't polar."], "on_the_method": {"caveats": ["D3's coefficients change steeply with this crystal's size, which may have given it a false cell, energy, modulus or magnetic order."]}}, "run_times": {"this_calculation": ["Our DFT code, PBE+D3 DFPT Γ-point phonons, permittivity and Born charges with their ground state (12 atoms, 75 k-points, 144-point k-mesh for the field's response in a reduced basis): 78 s on 16 vCPUs (Intel Xeon)."]}}